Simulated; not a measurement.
{"formula": "CaNi2Sn3", "space_group": "C2/m", "property": "plasma frequency and Fermi velocity", "method": {"name": "r²SCAN", "program": "The DFT code and BoltzTraP2 26.3.1", "known_error": "In our tests on 28 metals, its plasma frequencies missed the measured ones by 13% in the median and were mostly too high, most of all in the magnets Fe and FeSn, at 1.7 and 2.6 times the measured."}, "notes": ["BoltzTraP2 interpolated the bands from 9546 irreducible k-points. The sums over the Fermi surface are at 300 K, without spin–orbit coupling. The plasma frequency is Drude's, unscreened. All electrons are taken to have one mean free path λ, which isn't calculated. Correlations that make electrons heavier are left out."], "structure": {"cell": {"a": 16.94, "b": 4.286, "c": 10.686, "beta": 108.96}, "sites": [["Ca", "2a", 0, 0, 0], ["Ca", "4i", 0.1541, 0, 0.7031], ["Ni", "4i", 0.1971, 0, 0.1167], ["Ni", "4i", 0.3629, 0, 0.5692], ["Ni", "4i", 0.4852, 0, 0.2311], ["Sn", "2d", 0, 0.5, 0.5], ["Sn", "4i", 0.0444, 0, 0.3408], ["Sn", "4i", 0.2274, 0, 0.3797], ["Sn", "4i", 0.3346, 0, 0.062], ["Sn", "4i", 0.3734, 0, 0.8193]], "relaxed_in": "r²SCAN", "starting_structure": "a calculated one from the Alexandria database"}, "values": {"plasma_frequency_eV": 3.49, "rms_fermi_velocity_1e5_m_per_s": 4.92, "resistivity_times_mean_free_path_1e-16_ohm_m2": 21.0, "lowest_plasma_frequency_eV": 2.44, "highest_plasma_frequency_eV": 4.47, "resistivity_times_mean_free_path_along_best_axis_1e-16_ohm_m2": 13.5, "resistivity_times_mean_free_path_along_worst_axis_1e-16_ohm_m2": 41.2}, "ground_state": {"method": "r²SCAN", "program": "dft", "energy_above_hull_meV_per_atom": 105, "magnetic_order": "none"}, "notes_on_the_results": {"notes": ["The plasma frequency is 4.47 eV along b, 3.25 at 13° from [10−1] and 2.44 at 13° from [101], with a root mean square of 3.49. On their own k-mesh, these sums have 0.39 states per eV and atom at the Fermi level.", "The resistivity times λ is 13.5 × 10⁻¹⁶ Ω m² along b, 22.3 at 12° from [10−1] and 41.2 at 15° from [101], with a harmonic mean of 21.0."]}, "run_times": {"this_property": ["r²SCAN single point with band energies, 25 runs (18 atoms, 120 k-points): from 33 s (bands at 64 k-points) to 6.9 min (bands at 831 k-points) on 16 vCPUs, summing to 54 min.", "BoltzTraP2, band interpolation and Boltzmann transport, 4 runs (18 atoms, 9 bands): from 3 s (64 irreducible k-points) to 8 s (1,171 irreducible k-points) on 4 vCPUs (AMD EPYC), summing to 18 s.", "BoltzTraP2, band interpolation and Boltzmann transport, 2 runs (18 atoms, 9 bands): 29 s (3,326 irreducible k-points) and 4.8 min (9,546 irreducible k-points) on 32 vCPUs (AMD EPYC).", "Together these used 17 vCPU-hours."]}}